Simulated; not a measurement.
{"formula": "GeO2", "space_group": "P4_2/mnm", "property": "a dopant's or impurity's charge states, levels and formation energy", "of": {"defect": "Cd on Ge's site"}, "series": ["Guests on Ge's site in GeO2 (P4_2/mnm)", "Cd on Ge's site in different crystals"], "results": {"r²SCAN": {"method": {"name": "r²SCAN supercell at one k-point, searched from several starting structures in PBEsol, corrected for its size, and set against HSE06's band edges, with the energies of the states that are stable or nearly so from a larger supercell of 234 atoms", "program": "VASP 6.6.1 for the supercells and the alignment of the band edges, and our DFT code for the host's permittivities, gap in HSE06 and competing phases, with our own scripts for the search, the relaxations and the size correction", "known_error": "As it's run here, against 16 measured levels of s and p elements on a site (12 in Si or Ge), this method was 0.09 eV off on average, or 7% of the gap (34% at worst), where guessing mid-gap is 31% off. That passed our mark. It gave no value for 2 more. The tests of the method as it's run here weren't blind: the calculation, and our rules for which values count, were refined after results on those cases had been seen, though nothing was fitted to them. Localised holes have come out as much as 0.8 eV too deep, which for Zn in Ga₂O₃ was 108% of the measured depth. Formation energies were checked only for 8 interstitial 3d metals in Si, and were 0.43 eV (16%) from measured ones on average, and mostly too low.", "formation_energies": "They are VASP's, all lowered by 0.44 eV, which is our DFT code's difference from it on single points at a charge of −2, each with its own elements. That is because VASP's PAW files here are lighter. The codes' difference can change with the guest's valence and bonds, so at another charge most of that shift may not apply."}, "values": {"host_band_gap_in_HSE06_eV": 3.76, "stable_charges": [0, -1, -2], "further_charges_may_be_stable": true, "transition_levels": [{"charges": "0/-1", "above_valence_band_eV": null, "below_conduction_band_eV": null}, {"charges": "-1/-2", "rests_on": "the carrier's orbital in the distorted cell without it, which avoids self-interaction", "above_valence_band_eV": 1.96, "below_conduction_band_eV": 1.79, "kind": "hole localised at the defect"}], "formation_energy_with_fermi_level_at_valence_band_top_eV": {"0": 4.94, "-1": 6.08, "-2": 8.05}, "formation_energy_with_fermi_level_in_mid_gap_eV": 4.21, "growth_for_these_energies": {"favours_the_defect": "most", "chemical_potentials_from_elements_at_0_K_eV": {"Cd": -1.7, "Ge": -3.25}, "in_equilibrium_with": ["O₂ gas at 1000 K and 1 bar", "solid Cd₂Ge₃O₈ from Alexandria"]}, "unpaired_electrons": {"0": 2, "-1": 1, "-2": 0}}, "bader_charges": {"method": "Bader's partition of r²SCAN's density in our DFT code, on VASP's structures and spins, in units of e. They are usually much smaller than formal charges.", "by_the_cell's_charge": {"0": {"guest": 1.61, "atom_that_it_replaces": 2.61, "nearest_neighbours": [{"element": "O", "count": 6, "mean_charge": -1.18, "in_the_perfect_crystal": -1.3}]}, "−2": {"guest": 1.39, "atom_that_it_replaces": 2.61, "nearest_neighbours": [{"element": "O", "count": 6, "mean_charge": -1.31, "in_the_perfect_crystal": -1.3}]}}}, "second_code": {"method": "Our DFT code repeated the stable states in r²SCAN as single points on VASP's structures and spins, with its own PAW files and its own energies of the elements. It then searched each for a lower electronic state, with the spin free and the atoms held. The structures, the band edges, any change in a larger supercell and any hydrogen-like estimate are taken from the first calculation, so those aren't checked. For a localised carrier only the closed shell at its structure was repeated, since its energy is taken from that.", "levels_above_valence_band": {"(−1/−2)": {"VASP_eV": 1.96, "dft_eV": 1.88, "difference_as_percent_of_the_gap": -2.1}}, "formation_energy_from_the_elements_in_mid_gap": {"dft_eV": 5.76, "difference_as_percent": -7.1}, "search_by_charge": {"0": "It found no state more than 0.05 eV lower.", "−2": "It found no state more than 0.05 eV lower."}}}, "HSE06": {"method": {"name": "HSE06 supercell at one k-point, with the atoms relaxed from where r²SCAN left them after a search in PBEsol, and corrected for its size, with r²SCAN's changes of energy in a larger supercell of 234 atoms", "program": "Our DFT code, after the semilocal runs in VASP 6.6.1, with our own scripts for the search, the relaxations and the size correction", "known_error": "As it's run here, against 18 measured levels of s and p elements on a site (13 in Si or Ge), this method was 0.08 eV off on average, or 9% of the gap (36% at worst), and mostly too high, where guessing mid-gap is 32% off. That passed our mark. The tests of the method as it's run here weren't blind: the calculation, and our rules for which values count, were refined after results on those cases had been seen, though nothing was fitted to them. It usually binds a localised hole less deeply than the study in r²SCAN does."}, "values": {"host_band_gap_eV": 3.78, "stable_charges": [0, -1, -2], "further_charges_may_be_stable": true, "transition_levels": [{"charges": "0/-1", "above_valence_band_eV": 0.71, "below_conduction_band_eV": 3.06}, {"charges": "-1/-2", "above_valence_band_eV": 1.44, "below_conduction_band_eV": 2.33}], "capture_of_a_carrier": {"charge_before": -1, "captures": "electron", "zero_phonon_line_eV": 2.33, "relaxation_energy_eV": 0.71, "mean_phonon_energy_meV": 80, "classical_barrier_to_nonradiative_capture_eV": 0.92, "emission_peak_if_radiative_eV": 1.62, "emission_width_at_300_K_eV": 0.59}}}, "DD-RSH-CAM": {"method": {"name": "DD-RSH-CAM supercell at one k-point, with the atoms relaxed from where r²SCAN left them after a search in PBEsol, and corrected for its size, with r²SCAN's changes of energy in a larger supercell of 234 atoms", "program": "Our DFT code, after the semilocal runs in VASP 6.6.1, with our own scripts for the search, the relaxations and the size correction", "known_error": "As it's run here, against 16 measured levels of s and p elements on a site (13 in Si or Ge), this method was 0.10 eV off on average, or 10% of the gap (42% at worst), and mostly too high, where guessing mid-gap is 31% off. That passed our mark. It gave no value for 2 more. The tests of the method as it's run here weren't blind: the calculation, and our rules for which values count, were refined after results on those cases had been seen, though nothing was fitted to them. Localised holes have come out over 1 eV too deep, which for Li in MgO is over 150% of the measured depth."}, "values": {"host_band_gap_eV": 5.19, "stable_charges": [0, -1, -2], "further_charges_may_be_stable": true, "transition_levels": [{"charges": "0/-1", "above_valence_band_eV": 1.45, "below_conduction_band_eV": 3.74}, {"charges": "-1/-2", "above_valence_band_eV": 2.06, "below_conduction_band_eV": 3.14}], "capture_of_a_carrier": {"charge_before": -1, "captures": "electron", "zero_phonon_line_eV": 3.14, "relaxation_energy_eV": 0.8, "mean_phonon_energy_meV": 81, "huang_rhys_factor": 9.9, "classical_barrier_to_nonradiative_capture_eV": 1.71, "emission_peak_if_radiative_eV": 2.34, "emission_width_at_300_K_eV": 0.63}}}}, "formation_energy_from_the_elements_in_mid_gap": {"about": "The guest comes from its element at 0 K, and any atom that it replaces returns to its own, so no compound limits their chemical potentials. The Fermi level is in the middle of HSE06's gap, and each method has its own lowest charge there. The elements have r²SCAN's structures and magnetic orders in each method, but for weak moments and moves worth under 0.05 eV, and any change that r²SCAN found in a larger supercell is added in each. Unless it's noted otherwise, the r²SCAN and rev-vdW-DF2 values are VASP's, shifted by our DFT code's difference from it on single points in r²SCAN. The HSE06 value comes from the same code and supercells as its levels, with no dispersion forces. The rev-vdW-DF2 value comes from single points in VASP on r²SCAN's structures and spins, at each charge within 0.5 eV of the lowest in r²SCAN. HSE06's and rev-vdW-DF2's formation energies haven't been checked against measurements. The charge in mid-gap is −1 in r²SCAN, −2 in HSE06. The shift of VASP's values is 0.44 eV downwards.", "r²SCAN": {"program": "VASP, shifted towards our DFT code", "charge": -1, "energy_eV": 5.76}, "HSE06": {"program": "our DFT code", "charge": -2, "energy_eV": 5.82, "by_charge_with_fermi_level_at_valence_band_top_eV": {"0": 7.44, "−1": 8.15, "−2": 9.6}}, "rev-vdW-DF2": {"no_value": "In r²SCAN the state in mid-gap has a localised carrier that this functional isn't expected to hold, so it wasn't run."}, "agreement": {"on_the_sign": "they agree", "spread_eV": 0.06, "spread_as_percent_of_the_mean_size": 1}}, "explaining_quantities": {"about": "These are for the first supercell, and the charges that came out stable, except those whose energy is only an estimate. Each functional relaxes from the last one's structure, and stops once it's predicted to gain under 8 meV more (16 in r²SCAN, after its first step), so distances may be a few hundredths of an Å off its own minimum, or still the last one's. One k-point can split bonds that should be equal, by as much as 6% for a soft centre in a narrow gap, and so a splitting of that size doesn't show a real distortion. A guest's move off its site may be false too. Orbitals are Kohn–Sham ones at the supercell's one k-point, which misses the band edges, and count from that functional's own valence-band top with no correction for the cell's charge, so they aren't transition levels. The nearest atoms needn't all be bonded.", "host_band_edges_on_r²SCAN's_structure_with_the_mean_potentials_aligned": {"r²SCAN": {"valence_band_top_eV": 0.0, "conduction_band_bottom_eV": 2.48}, "HSE06": {"valence_band_top_eV": -0.94, "conduction_band_bottom_eV": 2.82}}, "host_static_permittivity_in_r²SCAN_principal_values": [10.5, 14.3, 14.3], "r²SCAN": {"moments_and_shares": "within VASP's atomic spheres", "nearest_atoms_of_the_replaced_atom_Å": {"O": [1.88, 1.88, 1.88, 1.88, 1.9, 1.9]}, "by_charge": {"0": {"nearest_atoms_Å": {"O": [2.04, 2.04, 2.07, 2.07, 2.07, 2.07]}, "guest_off_its_site_Å": 0.0, "largest_move_of_a_host_atom_Å": 0.2, "the_cell's_moment_μB": 2, "moment_on_the_guest_μB": 0.3, "highest_filled_orbital": {"eV": -0.14, "percent_on_the_guest": 0}, "lowest_empty_orbital": {"eV": 0.13, "percent_on_the_guest": 21}}, "-1": {"nearest_atoms_Å": {"O": [2.06, 2.06, 2.06, 2.06, 2.09, 2.09]}, "guest_off_its_site_Å": 0.0, "largest_move_of_a_host_atom_Å": 0.19, "percent_of_the_trapped_carrier_on_the_guest": 33}, "-2": {"nearest_atoms_Å": {"O": [2.09, 2.09, 2.13, 2.13, 2.14, 2.14]}, "guest_off_its_site_Å": 0.01, "largest_move_of_a_host_atom_Å": 0.27, "the_cell's_moment_μB": 0, "highest_filled_orbital": {"eV": 0.65, "percent_on_the_guest": 26}, "lowest_empty_orbital": {"eV": 3.67, "percent_on_the_guest": 0}}}}, "HSE06": {"moments_and_shares": "Hirshfeld's and Voronoi's, in our DFT code", "nearest_atoms_of_the_replaced_atom_Å": {"O": [1.88, 1.88, 1.88, 1.88, 1.91, 1.91]}, "by_charge": {"0": {"nearest_atoms_Å": {"O": [2.03, 2.03, 2.05, 2.05, 2.05, 2.05]}, "guest_off_its_site_Å": 0.0, "largest_move_of_a_host_atom_Å": 0.19, "the_cell's_moment_μB": 2, "moment_on_the_guest_μB": 0.35, "highest_filled_orbital": {"eV": -0.18, "percent_on_the_guest": 0}, "lowest_empty_orbital": {"eV": 1.03, "percent_on_the_guest": 20}}, "-1": {"nearest_atoms_Å": {"O": [2.07, 2.07, 2.07, 2.07, 2.1, 2.1]}, "guest_off_its_site_Å": 0.0, "largest_move_of_a_host_atom_Å": 0.2, "the_cell's_moment_μB": 1, "moment_on_the_guest_μB": 0.2, "highest_filled_orbital": {"eV": 0.21, "percent_on_the_guest": 18}, "lowest_empty_orbital": {"eV": 1.4, "percent_on_the_guest": 22}}, "-2": {"nearest_atoms_Å": {"O": [2.1, 2.1, 2.13, 2.13, 2.13, 2.13]}, "guest_off_its_site_Å": 0.0, "largest_move_of_a_host_atom_Å": 0.26, "the_cell's_moment_μB": 0, "highest_filled_orbital": {"eV": 0.63, "percent_on_the_guest": 20}, "lowest_empty_orbital": {"eV": 5.01, "percent_on_the_guest": 0}}}}, "DD-RSH-CAM": {"moments_and_shares": "Hirshfeld's and Voronoi's, in our DFT code", "nearest_atoms_of_the_replaced_atom_Å": {"O": [1.87, 1.87, 1.87, 1.87, 1.92, 1.92]}, "by_charge": {"0": {"nearest_atoms_Å": {"O": [2.04, 2.04, 2.06, 2.06, 2.06, 2.06]}, "guest_off_its_site_Å": 0.0, "largest_move_of_a_host_atom_Å": 0.2, "the_cell's_moment_μB": 2, "moment_on_the_guest_μB": 0.29, "highest_filled_orbital": {"eV": -0.19, "percent_on_the_guest": 0}, "lowest_empty_orbital": {"eV": 2.4, "percent_on_the_guest": 18}}, "-1": {"nearest_atoms_Å": {"O": [2.07, 2.07, 2.07, 2.07, 2.12, 2.12]}, "guest_off_its_site_Å": 0.0, "largest_move_of_a_host_atom_Å": 0.21, "the_cell's_moment_μB": 1, "moment_on_the_guest_μB": 0.17, "highest_filled_orbital": {"eV": 0.38, "percent_on_the_guest": 14}, "lowest_empty_orbital": {"eV": 2.73, "percent_on_the_guest": 21}}, "-2": {"nearest_atoms_Å": {"O": [2.12, 2.12, 2.13, 2.13, 2.13, 2.13]}, "guest_off_its_site_Å": 0.0, "largest_move_of_a_host_atom_Å": 0.27, "the_cell's_moment_μB": 0, "highest_filled_orbital": {"eV": 0.6, "percent_on_the_guest": 16}, "lowest_empty_orbital": {"eV": 6.54, "percent_on_the_guest": 0}}}}}, "structure": {"host": {"relaxed_in": "r²SCAN", "relaxed_by": "our DFT code", "cell": {"a": 4.412, "c": 2.87}, "sites": [["Ge", "2a", 0, 0, 0], ["O", "4f", 0.3061, 0.3061, 0]], "starting_structure": "a measured one from the Crystallography Open Database"}, "defect_in_r²SCAN": {"supercell_vectors_Å": [[0.0, 8.823, -5.74], [8.823, 0.0, -5.74], [-8.823, 0.0, -5.74]], "the_16_nearest_atoms_from_the_guest_by_charge_Å": {"0": [["O", 1.45, 1.44, 0.0], ["O", -1.45, -1.44, 0.0], ["O", 0.91, -0.92, -1.62], ["O", -0.92, 0.91, 1.62], ["O", 0.91, -0.92, 1.62], ["O", -0.92, 0.92, -1.62], ["Ge", 0.0, 0.0, 2.93], ["Ge", 0.0, 0.0, -2.93], ["O", 3.04, -1.34, 0.0], ["O", -3.04, 1.34, 0.0], ["O", -1.34, 3.04, 0.0], ["O", 1.34, -3.04, 0.0], ["Ge", 2.22, -2.23, 1.45], ["Ge", 2.22, -2.23, -1.45], ["Ge", -2.23, 2.23, -1.45], ["Ge", -2.23, 2.23, 1.45]], "-1": [["O", 0.91, -0.91, 1.61], ["O", -0.91, 0.91, -1.6], ["O", 0.91, -0.91, -1.61], ["O", -0.91, 0.92, 1.61], ["O", -1.48, -1.47, 0.0], ["O", 1.48, 1.48, 0.0], ["Ge", 0.0, 0.0, -2.91], ["Ge", 0.0, 0.0, 2.91], ["O", 3.04, -1.34, 0.0], ["O", -3.05, 1.34, 0.0], ["O", 1.34, -3.05, 0.0], ["O", -1.34, 3.05, 0.0], ["Ge", 2.21, -2.21, 1.45], ["Ge", 2.21, -2.21, -1.45], ["Ge", -2.21, 2.21, -1.45], ["Ge", -2.21, 2.21, 1.45]], "-2": [["O", -1.49, -1.47, 0.0], ["O", 1.48, 1.48, 0.0], ["O", 0.93, -0.94, 1.68], ["O", 0.93, -0.94, -1.68], ["O", -0.94, 0.94, -1.67], ["O", -0.94, 0.94, 1.67], ["Ge", -0.01, 0.0, 2.9], ["Ge", -0.01, 0.0, -2.9], ["O", 3.05, -1.34, 0.0], ["O", 1.34, -3.05, 0.0], ["O", -1.35, 3.06, 0.0], ["O", -3.06, 1.35, 0.0], ["Ge", 2.19, -2.2, 1.46], ["Ge", 2.19, -2.2, -1.46], ["Ge", -2.2, 2.2, 1.46], ["Ge", -2.2, 2.2, -1.46]]}}}, "notes": {"on all the methods": ["Charges from 0 to −2 were calculated, in a supercell of 96 atoms whose images lie 10.5 Å apart. There, at one mean-value k-point, away from Γ, VASP relaxed 24 defect structures with PBEsol, and then, with r²SCAN, the best at each charge that the defect held. A relaxation stops, often at its first step in the second functional, once it is predicted to gain under 4 meV more in the first or 8 meV in the second (16 after its first step), and that gain is counted. One that runs out of steps may have up to 50 meV left. The size correction (after Kumagai and Oba) uses a static permittivity of 10.5 to 14.3 by axis. Of the structures in PBEsol, 12 began from random distortions, at charges of 0, −1 and −2. Where PBEsol left other forms near the best there, the lowest few were relaxed in r²SCAN too. That stage found no clearly lower state that is counted.", "At a charge of 0 at least one starting structure didn't settle, or moved atoms too far out for this cell, and is left out. No run was made at a positive charge, since the search stops where PBEsol shows no level of the defect's own for more holes, so such a state isn't ruled out.", "Only the nearest neighbours are listed, so longer bonds may be left out.", "Every value leaves out spin–orbit coupling, which in r²SCAN hardly changes the host's gap.", "The host was relaxed with its symmetry kept. On a coarser k-mesh that both codes took, VASP's gap with the supercell's PAW files differs from our DFT code's in HSE06 by −0.042 eV (−1.1%), and in DD-RSH-CAM by −0.134 eV (−2.6%). The conduction-band bottom is set by our DFT code's gap, so depths below it from VASP's cells would change by as much against VASP's own.", "DD-RSH-CAM's share of exact exchange comes from the electronic permittivity in r²SCAN, and wasn't made self-consistent. Fitted to the screening in the random-phase approximation on r²SCAN's bands, its inverse range is 1.53 Å⁻¹.", "The search can still miss a lower structure. In 91 settled defects of a random sample, twelve further random starting structures at each charge that they held lowered the least energy at some Fermi level by over 0.1 eV in 11, in r²SCAN's first supercell. The median of those falls was 0.4 eV (17% of the gap), and the largest 1.9 eV. Counting unstable charges too, 27 of 424 states fell by over 0.1 eV. This record's values include no such further random structures.", "To scale any error here, 0.1 eV is 2.7% of this crystal's gap in HSE06. The tests and other runs of ours that the methods' notes cite mostly used earlier builds of the programs."], "on r²SCAN": ["Aligned by the mean electrostatic potential, HSE06's valence-band top lies 0.94 eV below r²SCAN's, and its conduction-band bottom 0.34 eV above r²SCAN's, whose gap is 2.48 eV with the supercell's settings. Unless it is said below, a deep level stays put while those edges move, so its depth changes by that edge's shift.", "With r²SCAN, VASP also relaxed the states that are stable or nearly so in a larger supercell, of 234 atoms whose images lie 13.5 Å apart, and corrected them likewise. That changed their energies by −0.06 eV at 0, −0.11 eV at −1, −0.11 eV at −1 with the hole trapped and −0.09 eV at −2. The results include those changes, while the structures and the relaxation that follows a capture are the first cell's. Any other charge takes the change of the nearest one that was repeated without a trapped carrier. Counting from the valence-band top, the first cell alone gave (0/−1) unsettled at 1.19 eV; (−1/−2) at 1.95 eV. A still larger cell might move the formation energy by up to as much again, either way.", "The level (0/−1) isn't settled, since if the localised hole comes out too deep, it comes out too near the valence band. The crossing (0/−2) doesn't depend on that, and lies 1.56 eV above the valence-band top. At the level (−1/−2) the hole is localised on and around one Cd (one with 6 O neighbours). Its energy is taken from the orbital that it empties, in the distorted cell with that orbital filled, since r²SCAN would spread it out, and moves with the valence-band top from r²SCAN to HSE06.", "At a charge of −2, it has 6 O at 2.09 to 2.14 Å, where Ge had 6 O at 1.88 to 1.91 Å. At a charge of 0, with two unpaired electrons and 78% of the atoms' spin on one Cd and six O, it has 6 O at 2.04 to 2.07 Å, where Ge had 6 O at 1.88 to 1.91 Å. At a charge of −1 the defect has the localised hole. 33% of its orbital is on one Cd, with 54% in all on four O nearby. The Cd's 6 bonds to O, of 2.09 to 2.14 Å, shorten by between 0.00 and 0.08 Å.", "The following capture's numbers are only for information, and aren't settled, since the carrier is loosely trapped, and in an earlier test in GaN such a one's emission came out 0.8 eV too low, or 23% of its gap. At a charge of −1 the defect can capture an electron from the conduction-band bottom, which frees 1.79 eV. The atoms then move, by 1.0 amu^½ Å in mass-weighted distance, and give 0.75 eV to phonons, so the emission peaks at 1.04 eV. Of that relaxation, 0.33 eV is the correction for the cell's size, mostly for the ions' polarisation beyond it. The motion and its forces are only those within the cell. By the forces that set off that motion, the phonons' mean energy is 84 meV, and so the Huang–Rhys factor is 8.9. That makes the band 0.59 eV wide at half its height in the cold, and 0.61 eV at 300 K. The two states' parabolas cross 0.36 eV up, which is the classical barrier to capture without light. Any error in HSE06's gap passes into these energies.", "These numbers aren't settled, and are only for information. Counted from the valence-band top, the runs put the level (0/−1) at 1.15 eV.", "O₂ is taken as no richer than at 1000 K and 1 bar, and all else is at 0 K.", "In GaN, two holes that spread as far over their neighbours as this one still came out about 0.2 eV too deep, or 6% of its gap, in the larger supercell. HSE06 often makes so wide a gap too narrow, by a few tenths of an eV or, in the widest, by over 2 eV, so levels may lie further from one edge or both than is given, and one just inside the true gap may be missed. The edges' error also passes into the formation energies of charged states, and of those with a shallow or localised carrier.", "The chemical potentials rest on energies at 0 K in r²SCAN, by our DFT code, of the elements, the host and any competing phases, each relaxed within its symmetry and searched for lower magnetic states in small cells. Those phases were picked from lists of known and predicted crystals by earlier calculations and learned potentials' estimates, so one may have been missed. Unmeasured cells that seem to be only the host with a little of the guest weren't counted.", "The potentials depend on a compound of which our lists have no measured structure. If it isn't really so stable, the defect would usually cost less."], "on HSE06": ["Our DFT code then relaxed the perfect cell and four of the defect's structures in HSE06, on the same lattice. The perfect cell's atoms moved by up to 0.01 Å, which gained 0.04 eV, and the defect's structures were given the same moves beforehand. The valence-band top and the gap of 3.78 eV are HSE06's by our DFT code for the crystal's own cell, whose atoms were relaxed likewise, but on a k-mesh and with its symmetry kept. That widened the gap by 0.02 eV.", "At each structure's end our DFT code searched for a lower electronic state, with the net spin free. The atoms were held in that search, so it can miss a state that is lower only once they have moved. For the states that count it found none more than 0.03 eV lower.", "With r²SCAN, VASP also relaxed the states that are stable or nearly so in a larger supercell, of 234 atoms whose images lie 13.5 Å apart, and corrected them likewise. That changed their energies by −0.06 eV at 0, −0.11 eV at −1 and −0.09 eV at −2. HSE06 wasn't run in that cell, and its energies at those charges are given the same changes. Any other charge takes the change of the nearest one that was repeated without a trapped carrier. Where its own hole is spread and not trapped, that state takes the change of the one without it.", "As the Fermi level rises through the gap, the defect's charge goes from 0 to −1, then −2. (0/−1) lies 0.71 eV above the valence-band top and 3.06 eV below the conduction-band bottom. (−1/−2) lies 1.44 eV above the valence-band top and 2.33 eV below the conduction-band bottom. No positive state was found to be stable in the gap.", "Counting from the valence-band top, the study from r²SCAN's energies, in HSE06's gap of 3.76 eV on r²SCAN's structure, has (0/−1) unsettled at 1.15 eV; (−1/−2) at 1.96 eV. That study's energy at a charge of −1 isn't plain r²SCAN's, whose self-interaction tends to spread a carrier. The trapped hole's energy is taken from its orbital, as calculated in the same structure without that carrier.", "At a charge of −2, it has 6 O at 2.10 to 2.13 Å, where Ge had 6 O at 1.87 to 1.92 Å. At a charge of −1, with one unpaired electron and 84% of the atoms' spin on one Cd and four O, it has 6 O at 2.07 to 2.10 Å, where Ge had 6 O at 1.87 to 1.92 Å. At a charge of 0, with two unpaired electrons and 82% of the atoms' spin on one Cd and six O, it has 6 O at 2.05 Å, where Ge had 6 O at 1.87 to 1.92 Å.", "The defect's own relaxation in HSE06 gained 0.01 eV at 0, 0.02 eV at −1 and 0.02 eV at −2. With self-interaction taken out, the study in r²SCAN traps a hole 1.96 eV from the valence-band top, at a charge of −1. Methods can differ by half an eV or more on such a carrier, even on one structure.", "At a charge of −1 the defect can capture an electron from the conduction-band bottom, which frees 2.33 eV. The atoms then move, by 0.9 amu^½ Å in mass-weighted distance, and give 0.71 eV to phonons, so the emission peaks at 1.62 eV. Of that relaxation, 0.32 eV is the correction for the cell's size, mostly for the ions' polarisation beyond it. The motion and its forces are only those within the cell. By the forces that set off that motion, the phonons' mean energy is 80 meV, and so the Huang–Rhys factor is 8.9. That makes the band 0.56 eV wide at half its height in the cold, and 0.59 eV at 300 K. The two states' parabolas cross 0.92 eV up, which is the classical barrier to capture without light. Any error in HSE06's gap passes into these energies. Stiff modes rule the phonons' mean energy, so the Huang–Rhys factor is a lower bound. This hybrid's light, as it's calculated here, wasn't checked against measurement.", "HSE06 often makes so wide a gap too narrow, by a few tenths of an eV or, in the widest, by over 2 eV, so levels may lie further from one edge or both than is given, and one just inside the true gap may be missed."], "on DD-RSH-CAM": ["Our DFT code then relaxed the perfect cell and four of the defect's structures in DD-RSH-CAM, on the same lattice. The perfect cell's atoms moved by up to 0.01 Å, which gained 0.12 eV, and the defect's structures were given the same moves beforehand. The valence-band top and the gap of 5.19 eV are DD-RSH-CAM's by our DFT code for the crystal's own cell, whose atoms were relaxed likewise, but on a k-mesh and with its symmetry kept. That widened the gap by 0.04 eV. DD-RSH-CAM's share of exact exchange falls from 100% at short range to 25% at long range, which is the inverse of the crystal's electronic permittivity, and is half way between at 0.3 Å.", "At each structure's end our DFT code searched for a lower electronic state, with the net spin free. The atoms were held in that search, so it can miss a state that is lower only once they have moved. For the states that count it found none more than 0.03 eV lower.", "With r²SCAN, VASP also relaxed the states that are stable or nearly so in a larger supercell, of 234 atoms whose images lie 13.5 Å apart, and corrected them likewise. That changed their energies by −0.06 eV at 0, −0.11 eV at −1 and −0.09 eV at −2. DD-RSH-CAM wasn't run in that cell, and its energies at those charges are given the same changes. Any other charge takes the change of the nearest one that was repeated without a trapped carrier. Where its own hole is spread and not trapped, that state takes the change of the one without it.", "As the Fermi level rises through the gap, the defect's charge goes from 0 to −1, then −2. (0/−1) lies 1.45 eV above the valence-band top and 3.74 eV below the conduction-band bottom. (−1/−2) lies 2.06 eV above the valence-band top and 3.14 eV below the conduction-band bottom. No positive state was found to be stable in the gap.", "Counting from the valence-band top, the study from r²SCAN's energies, in HSE06's gap of 3.8 eV, has (0/−1) unsettled at 1.15 eV; (−1/−2) at 1.96 eV. That puts (−1/−2) 1.79 eV below HSE06's conduction-band bottom. That study's energy at a charge of −1 isn't plain r²SCAN's, whose self-interaction tends to spread a carrier. The trapped hole's energy is taken from its orbital, as calculated in the same structure without that carrier.", "At a charge of −2, it has 6 O at 2.13 Å, where Ge had 6 O at 1.87 to 1.92 Å. At a charge of −1, with one unpaired electron and 87% of the atoms' spin on four O and one Cd, it has 6 O at 2.07 to 2.12 Å, where Ge had 6 O at 1.87 to 1.92 Å. At a charge of 0, with two unpaired electrons and 86% of the atoms' spin on one Cd and six O, it has 6 O at 2.06 Å, where Ge had 6 O at 1.87 to 1.92 Å.", "The defect's own relaxation in DD-RSH-CAM gained 0.01 eV at 0, 0.04 eV at −1 and 0.04 eV at −2. With self-interaction taken out, the study in r²SCAN traps a hole 1.96 eV from the valence-band top, at a charge of −1. Methods can differ by half an eV or more on such a carrier, even on one structure.", "At a charge of −1 the defect can capture an electron from the conduction-band bottom, which frees 3.14 eV. The atoms then move, by 1.0 amu^½ Å in mass-weighted distance, and give 0.80 eV to phonons, so the emission peaks at 2.34 eV. Of that relaxation, 0.35 eV is the correction for the cell's size, mostly for the ions' polarisation beyond it. The motion and its forces are only those within the cell. By the forces that set off that motion, the phonons' mean energy is 81 meV, and so the Huang–Rhys factor is 9.9. That makes the band 0.60 eV wide at half its height in the cold, and 0.63 eV at 300 K. The two states' parabolas cross 1.7 eV up, which is the classical barrier to capture without light. Any error in DD-RSH-CAM's gap passes into these energies. Stiff modes rule the phonons' mean energy, so the Huang–Rhys factor is a lower bound. This hybrid's light, as it's calculated here, wasn't checked against measurement.", "In our tests on oxides of Zn, Cd or main-group metals, DD-RSH-CAM's gap was usually wider than the measured one, in nine of them by 0.7 eV on average. So this gap may be too wide, and levels may lie nearer one edge or both than is given."]}, "run_times": ["HSE06 single point, with a search for lower states, in our DFT code, 2 runs (96 atoms): 311 to 507 s each on 8 vCPUs (AMD EPYC, Intel Xeon).", "HSE06 relaxation, with a search for lower states, in our DFT code, 5 runs (96 atoms): 208 to 3,853 s each on 8 vCPUs (AMD EPYC, Intel Xeon).", "HSE06 band edges of the host in our DFT code (6 atoms): 5 s on 16 vCPUs (AMD EPYC).", "HSE06 relaxation of the host's own cell in our DFT code (6 atoms): 18 s on 8 vCPUs (AMD EPYC).", "HSE06 band edges of the host in our DFT code (6 atoms): 11 s on 8 vCPUs (AMD EPYC).", "DD-RSH-CAM single point, with a search for lower states, in our DFT code, 2 runs (96 atoms): 430 to 468 s each on 8 vCPUs (AMD EPYC, Intel Xeon).", "DD-RSH-CAM relaxation, with a search for lower states, in our DFT code, 5 runs (96 atoms): 293 to 7,702 s each on 8 vCPUs (AMD EPYC, Intel Xeon).", "DD-RSH-CAM band edges of the host in our DFT code (6 atoms): 8 s on 16 vCPUs (AMD EPYC).", "DD-RSH-CAM relaxation of the host's own cell in our DFT code (6 atoms): 23 s on 8 vCPUs (AMD EPYC).", "DD-RSH-CAM band edges of the host in our DFT code (6 atoms): 26 s on 8 vCPUs (AMD EPYC).", "HSE06 single point of a reference in our DFT code, 2 runs (2 atoms): 20 to 36 s each on 8 vCPUs (AMD EPYC).", "r²SCAN single point, with a search for lower states, in our DFT code, 4 runs (96 atoms): 49 to 176 s each on 8 vCPUs (AMD EPYC, Intel Xeon).", "r²SCAN single point of a reference in our DFT code, 2 runs (2 atoms): 3 to 4 s each on 8 vCPUs (AMD EPYC)."]}